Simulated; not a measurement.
{"formula": "Li2MgBr4", "space_group": "Cmmm", "property": "infrared spectrum", "method": {"name": "r²SCAN, from the harmonic vibrations at Γ and the Born charges", "program": "dft", "known_error": "In our tests of r²SCAN on 200 measured infrared and Raman lines of 41 crystals, half of the frequencies were within 1.6% and nine in ten within 7%, soft ones worst, but no intensity was compared with a measurement."}, "notes": ["By symmetry, the optical modes are 2Ag + 2B1g + B2g + B3g, seen in Raman spectra alone; 3B1u + 4B2u + 4B3u, seen in infrared spectra alone; and Au, seen in neither.", "Only a few kinds of bond are examined in naming a mode's motion, so it may also stretch others.", "The lines are at their harmonic, transverse frequencies. Stability away from Γ wasn't calculated. Intensities are areas, averaged over directions and for a mole of the formula as it's written. A relative one has the largest as 100, and is null where symmetry forbids the line. Brackets give the direction of the field that is absorbed. Only the main shares of the kinetic energy are given.", "The remaining notes are on the crystal's structure and ground state.", "The gap of a halide in r²SCAN is typically 25 to 35% too narrow, by our tests."], "caution": "Some of these results are doubtful; see the notes after them.", "structure": {"cell": {"a": 7.791, "b": 11.025, "c": 3.864}, "sites": [["Li", "4e", 0.25, 0.25, 0], ["Mg", "2c", 0.5, 0, 0.5], ["Br", "4g", 0.2615, 0, 0], ["Br", "4j", 0, 0.2579, 0.5]], "relaxed_in": "r²SCAN", "starting_structure": "a calculated one from the Materials Project"}, "values": {"infrared_active_lines": 11, "strongest_line_cm-1": 163, "its_intensity_km_per_mol": 486, "total_intensity_km_per_mol": 1985, "highest_polar_longitudinal_frequency_cm-1": 343, "lines": [{"frequency_cm-1": 67, "symmetry": "B1g", "relative_intensity": null, "raman_active": true, "kinetic_energy": "Br 100%"}, {"frequency_cm-1": 72, "symmetry": "B3g", "relative_intensity": null, "raman_active": true, "kinetic_energy": "Br 100%"}, {"frequency_cm-1": 79, "symmetry": "B3u (∥ a)", "relative_intensity": 0, "raman_active": false, "kinetic_energy": "Br 84%"}, {"frequency_cm-1": 84, "symmetry": "B1u (∥ c)", "relative_intensity": 0, "raman_active": false, "kinetic_energy": "Br 89%"}, {"frequency_cm-1": 86, "symmetry": "B2g", "relative_intensity": null, "raman_active": true, "kinetic_energy": "Br 100%"}, {"frequency_cm-1": 101, "symmetry": "Ag", "relative_intensity": null, "raman_active": true, "kinetic_energy": "Br 100%"}, {"frequency_cm-1": 121, "symmetry": "B2u (∥ b)", "relative_intensity": 0, "raman_active": false, "kinetic_energy": "Br 86%"}, {"frequency_cm-1": 130, "symmetry": "B1g", "relative_intensity": null, "raman_active": true, "kinetic_energy": "Br 100%"}, {"frequency_cm-1": 145, "symmetry": "Ag", "relative_intensity": null, "raman_active": true, "kinetic_energy": "Br 100%"}, {"frequency_cm-1": 154, "symmetry": "B3u (∥ a)", "relative_intensity": 49, "raman_active": false, "kinetic_energy": "Li 83%", "motion": "stretches Li–Br"}, {"frequency_cm-1": 161, "symmetry": "B2u (∥ b)", "relative_intensity": 89, "raman_active": false, "kinetic_energy": "Li 90%", "motion": "stretches Li–Br"}, {"frequency_cm-1": 163, "symmetry": "B1u (∥ c)", "relative_intensity": 100, "raman_active": false, "kinetic_energy": "Li 92%", "motion": "stretches Li–Br"}, {"frequency_cm-1": 181, "symmetry": "Au", "relative_intensity": null, "raman_active": false, "kinetic_energy": "Li 100%", "motion": "stretches Li–Br"}, {"frequency_cm-1": 186, "symmetry": "B3u (∥ a)", "relative_intensity": 70, "raman_active": false, "kinetic_energy": "Li 64%, Mg 28%", "motion": "stretches Li–Br"}, {"frequency_cm-1": 202, "symmetry": "B1u (∥ c)", "relative_intensity": 46, "raman_active": false, "kinetic_energy": "Mg 87%", "motion": "stretches Mg–Br"}, {"frequency_cm-1": 202, "symmetry": "B2u (∥ b)", "relative_intensity": 46, "raman_active": false, "kinetic_energy": "Mg 61%, Li 26%", "motion": "stretches Mg–Br"}, {"frequency_cm-1": 317, "symmetry": "B3u (∥ a)", "relative_intensity": 7, "raman_active": false, "kinetic_energy": "Mg 55%, Li 40%", "motion": "stretches Mg–Br and Li–Br"}, {"frequency_cm-1": 339, "symmetry": "B2u (∥ b)", "relative_intensity": 2, "raman_active": false, "kinetic_energy": "Li 73%, Mg 26%", "motion": "stretches Li–Br"}]}, "ground_state": {"method": "r²SCAN", "program": "dft", "energy_above_hull_meV_per_atom": 2, "magnetic_order": "none"}, "notes_on_the_results": {"notes": ["The second strongest line, at 161 cm⁻¹, is 89% as strong as the strongest, so a small error could make them change places.", "The Born charges, as means over directions and each element's atoms, are 1.22 for Li, 2.04 for Mg and −1.12 for Br.", "The remaining notes are on the crystal's structure and ground state.", "Learned potentials relaxed some other structures of this formula and put them higher, and DFT didn't calculate them, so one may still be lower."]}, "run_times": {"this_property": ["r²SCAN DFPT Γ-point phonons, permittivity and Born charges with their ground state (7 atoms, 54 k-points, further k-points of its own for the field's response): 15 s on 16 vCPUs (AMD EPYC)."]}}